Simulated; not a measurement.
{"property": "adsorption energy", "adsorbate": "acetone", "adsorbate_name": "acetone", "adsorbate_formula": "C3H6O", "surface": "TiN(111), with a full layer of O in the places of the next N, and H on one O in three", "series": ["Adsorption of aldehydes and ketones on TiN(111), with a full layer of O in the places of the next N, and H on one O in three, changing the groups on the carbonyl", "Adsorption of acetone on the metals, nitrides and oxides that meet in selective deposition, changing the surface", "Adsorption of acetone on TiN(111), changing how the surface is ended"], "definition": "The energy of the slab with one adsorbate, less those of the relaxed clean slab and the free adsorbate, so that a negative one means binding. It has no zero-point, thermal or spin–orbit term.", "method": "Plane-wave PAW DFT, with a dipole correction and Gaussian smearing of 0.2 eV, extrapolated to none. r²SCAN+rVV10 relaxed the slabs at a cutoff of 570 eV with a shifted 2×2 mesh, and their energies are single points with a shifted 3×3 mesh. rev-vdW-DF2 and vdW-DF2 each relaxed the lowest structure and its references again, with no search of its own (so a looser form may be lower in it) and with the slab scaled to its own lattice, at 510 eV (570 for vdW-DF2). The free adsorbate is in a box, at Γ with 0.01 eV of smearing, relaxed from a conformer that the learned potential OrbMol chose. The DFT code's cutoffs are the middle of a smooth edge, and its single points have its search for lower electronic states. The slab's runs have no spin.", "slab": "The slab was cut from the bulk crystal, with 7 atomic layers, of which 4 are Ti. The lowest 3 are held at the bulk's places. A held layer of O covers its back. Its cell has 48 Ti, 36 N, 24 O and 4 H, and one adsorbate on one side, which is 1.08 per nm².", "search": "The learned potential PET-MAD with D3 and another learned potential proposed poses from 240 starts and 48 further moves. DFT took a few steps in 10 trials, and went on to relax 5. The search was for the whole molecule, and didn't look for its reactions, whose products may lie much lower. Starts were put in contact, so a barrier may lie between the gas and a structure here.", "known_errors": "This sort of face wasn't checked against measurements. On others r²SCAN+rVV10 mostly bound small adsorbates too strongly, with mean errors of 23% for atoms, radicals and CO on bare metals, 31% for other molecules there and 41% on bare conducting compounds. Against the RPA on its own structures, on Cu, Ru, Mo and TiN, r²SCAN+rVV10 bound molecules more strongly by 0.42 eV on average (44%, in 38 cases), and atoms and radicals by 0.45 eV (12%, in 17). rev-vdW-DF2 did so by 21% and 13%. In 70 random cases, two searches that were at least as thorough as this one differed by over 0.05 eV in five (by up to 1.2 eV, or about 50%), and in a sixth only one of them found a minimum with the molecule whole. So a lower structure is missed in a few per cent or more. In 25 cases, 1.3 to 2 times the area moved the energy by 0.02 eV on average (1%), and 0.19 at most. On ten metallic faces two more held layers moved CO's and O's energies by 0.06 eV on average (2%), and by 0.13 at most.", "notes": ["The full, ordered layer is an idealised ending."], "adsorption_energy_eV": {"r²SCAN+rVV10": -0.69, "rev-vdW-DF2": -0.62, "vdW-DF2": -0.6}, "agreement": "The 3 functionals agree on the sign. They span 0.09 eV, or 13% of r²SCAN+rVV10's value.", "log10_of_the_desorption_rate_per_s": {"about": "Only an estimate, which takes the binding energy for the barrier. Its prefactor of 1e16 per second is assumed, and could be off by two or three powers of ten. Each 0.1 eV of error in the energy is about another, and r²SCAN+rVV10 mostly binds too strongly, so the true rate is probably higher, and may lie outside the range. A reaction may come first.", "150 °C": {"r²SCAN+rVV10": 8, "range_over_the_functionals": [8, 9]}, "300 °C": {"r²SCAN+rVV10": 10, "range_over_the_functionals": [10, 11]}}, "in_r²SCAN+rVV10": {"geometry": {"about": "A bond here is a distance within 0.4 Å of the sum of two covalent radii, or 0.3 Å with H.", "binding": "No atom of it is within bonding distance of the surface. It accepts 1 hydrogen bond.", "hydrogen_bonds_ang": [{"surface O–H···O": 1.72}], "height_of_its_lowest_O_over_the_outermost_O_ang": 2.49, "largest_move_in_the_slab_but_for_H_ang": {"Ti": 0.02}, "shortest_distance_to_its_periodic_images_ang": 6.36}, "parts_of_the_energy_eV": {"straining_the_slab": 0.04, "straining_the_adsorbate": 0.04, "between_its_periodic_images_without_the_slab": -0.01, "joining_the_two_in_those_shapes": -0.76}, "rVV10's_term_within_the_whole_eV": -0.29, "bader_charges_e": {"net_on_the_adsorbate's_atoms": 0.01, "at_its_closest_bonds_before_and_after": {"surface H (which had bonds to 1 O)": [0.61, 0.66], "adsorbate O (which had bonds to 1 C)": [-1.19, -1.22]}}, "dipole_of_the_free_adsorbate_debye": 3.07, "work_function_clean_and_covered_eV": [3.53, 3.24], "d_band_centre_of_the_clean_site_from_the_fermi_level_eV": {"Ti": 0.76}, "other_relaxed_structures": [{"binding": "No atom of it is within bonding distance of the surface, and it has no ordinary hydrogen bond.", "energy_from_the_same_zero_eV": -0.35}, {"binding": "It has become C3H7O2 (with OH from the slab, bonded to the surface's Ti). Within the slab 3 Ti–O bonds opened.", "energy_from_the_same_zero_eV": -0.52}], "structure": {"about": "In Å, from the slab's nearest atom, with z along the outward normal.", "cell_ang": [[10.347, 0.0, 0.0], [-5.174, 8.961, 0.0], [0.0, 0.0, 31.0]], "adsorbate": ["C 2.08 -2.48 1.88", "C 1.71 -1.04 1.68", "C 2.79 -0.01 1.83", "O 0.55 -0.71 1.46", "H 2.98 -2.71 1.31", "H 2.32 -2.65 2.94", "H 1.25 -3.12 1.59", "H 3.78 -0.47 1.90", "H 2.60 0.55 2.75", "H 2.74 0.69 1.00"], "nearest_atoms_of_the_slab": ["H 0.00 0.00 0.00", "H 2.48 -4.43 0.00", "O 2.49 1.59 -1.06", "H 5.10 0.12 0.00", "O -0.09 0.11 -0.97", "O 2.49 -1.39 -1.06", "O 2.49 -4.39 -0.96", "O -0.09 -2.89 -1.07", "O 5.08 0.11 -0.96", "O 5.07 -2.88 -1.06", "Ti 3.28 0.10 -2.10", "Ti 3.39 -2.81 -2.09", "Ti 0.80 -1.45 -2.09", "Ti 0.80 1.66 -2.07"]}}, "as_the_other_functionals_relaxed_it": {"rev-vdW-DF2": {"lattice_longer_by_percent": 0.1, "distance_from_its_H_to_O_ang": 2.22}, "vdW-DF2": {"lattice_longer_by_percent": 2.5, "distance_from_its_H_to_O_ang": 2.43}}, "orbital_levels_from_the_vacuum_eV": {"about": "An empty level within 1.2 eV of the vacuum is left out.", "r²SCAN+rVV10": {"free_adsorbate": {"highest_filled": -5.9, "lowest_empty": -1.28}}}, "runs_below": "They are those on the slab with its adsorbate, and any that ran out of memory. The references' had like inputs, and are left out with their warnings. The first steps were stopped after six on purpose, which the DFT code can call a failure.", "run_times": ["relaxations with a learned potential, and not DFT (122 atoms): 35 s on one shared H100.", "search for poses with the learned potential PET-MAD-S 1.6.0 and D3 (122 atoms): 819 s on 16 vCPUs (Intel Xeon).", "r²SCAN+rVV10 first steps from several poses in the DFT code, 3 runs (122 atoms): 396 to 955 s each on 8 vCPUs (AMD EPYC).", "r²SCAN+rVV10 relaxation, 5 runs (122 atoms): 81 to 848 s each on 8 vCPUs (AMD EPYC, Intel Xeon).", "run in the DFT code that needed more memory, 2 runs: 444 to 631 s each on 8 vCPUs (AMD EPYC).", "r²SCAN+rVV10 single point (122 atoms): 291 s on 16 vCPUs (AMD EPYC).", "r²SCAN+rVV10 single point, 3 runs (122 atoms): 436 to 510 s each on 8 vCPUs (AMD EPYC).", "rev-vdW-DF2 relaxation (122 atoms): 190 s on 8 vCPUs (AMD EPYC).", "rev-vdW-DF2 single point (122 atoms): 89 s on 8 vCPUs (AMD EPYC).", "vdW-DF2 relaxation (122 atoms): 480 s on 8 vCPUs (AMD EPYC).", "vdW-DF2 single point (122 atoms): 63 s on 16 vCPUs (AMD EPYC)."]}